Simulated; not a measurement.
{"formula": "Gd2CuPo2O6(SO4)2", "space_group": "P-1", "property": "magnetic ground state among collinear orders", "method": {"name": "r²SCAN+U (U = 3 eV on Cu)", "program": "dft", "known_error": "It can choose the wrong order, or give one to a crystal that really has none, and on three antiferromagnets of divalent Cu in our tests, r²SCAN with a U made the strongest coupling 1.3 to 1.9 times the measured one."}, "notes": ["The moments are spins alone, and a site's is that within a sphere whose radius is about 0.4 of its atom's shortest bond.", "A label such as O4 counts that element's sites, in the structure's order.", "The values with spin–orbit coupling rest on a further run, with no atom moved and the spins started along c. All the others leave it out.", "Nearly all the compounds of Po from which the hull is built are copies of like elements' compounds, so a missing competing phase is likelier than usual.", "In our tests on ten oxides and oxychlorides of divalent Cu, the gap in r²SCAN with a U missed measured ones by 0.4 eV on average, and was from 1.0 too narrow to 0.4 too wide."], "caution": "Some of these results are doubtful; see the notes after them.", "structure": {"cell": {"a": 5.254, "b": 7.961, "c": 8.186, "alpha": 60.75, "beta": 73.92, "gamma": 84.12}, "sites": [["Gd", "2i", 0.0551, 0.2544, 0.5233], ["Cu", "1a", 0, 0, 0], ["Po", "2i", 0.5133, 0.7316, 0.1323], ["S", "2i", 0.2715, 0.7438, 0.7546], ["O", "2i", 0.1794, 0.5788, 0.7453], ["O", "2i", 0.1515, 0.7346, 0.9436], ["O", "2i", 0.1845, 0.9167, 0.5975], ["O", "2i", 0.2599, 0.9418, 0.148], ["O", "2i", 0.2503, 0.5579, 0.3828], ["O", "2i", 0.2553, 0.1852, 0.7594], ["O", "2i", 0.4377, 0.2587, 0.2771]], "relaxed_in": "r²SCAN+U (U = 3 eV on Cu)", "starting_structure": "a guess, made by putting other elements into another crystal's structure, with its cell estimated from like compounds, by learned potentials and a fit to DFT's volumes"}, "values": {"magnetic_order": "antiferromagnetic", "kind_of_order_is_decided_in_this_method": true, "net_moment_μB_per_formula_unit": 0.0, "site_moments_μB": {"Gd": [6.86, -6.86], "Cu": [0.7, -0.7], "O4": [0.06, -0.06], "O6": [0.06, -0.06]}, "with_spin_orbit": {"sizes_of_spin_moments_μB": {"Gd": 6.82, "Cu": 0.7}}, "without_it_on_the_same_k_points": {"sizes_of_spin_moments_μB": {"Gd": 6.86, "Cu": 0.7}}, "list_of_orders": [{"order": "the ground state's order (spins opposed in all of the Cu–Cu pairs at 5.25 Å, all of the Gd–Gd pairs at 3.74 Å, none at 4.36 Å and none of the Cu–Gd pairs at 3.34 Å)", "energy_meV_per_magnetic_atom": -1.0}, {"order": "spins opposed in all of the Cu–Cu pairs at 5.25 Å, all of the Gd–Gd pairs at 3.74 Å, all at 4.36 Å and none of the Cu–Gd pairs at 3.34 Å", "energy_meV_per_magnetic_atom": -1.0}, {"order": "spins opposed in all of the Cu–Cu pairs at 5.25 Å, none of the Gd–Gd pairs at 3.74 Å, none at 4.36 Å and none of the Cu–Gd pairs at 3.34 Å", "energy_meV_per_magnetic_atom": -0.6}, {"order": "parallel spins", "energy_meV_per_magnetic_atom": 0}, {"order": "Cu opposed to Gd (spins opposed in none of the Cu–Cu pairs at 5.25 Å, none of the Gd–Gd pairs at 3.74 Å, none at 4.36 Å and all of the Cu–Gd pairs at 3.34 Å)", "energy_meV_per_magnetic_atom": 0.6}]}, "ground_state": {"method": "r²SCAN+U", "program": "dft", "energy_above_hull_meV_per_atom": 0}, "notes_on_the_results": {"notes": ["By their coarse meshes of k-points, the list's energies can be several meV off.", "Cu spins are opposed in all of the Cu–Cu pairs at 5.25 Å. Gd spins are opposed in all of the Gd–Gd pairs at 3.74 Å and in none at 4.36 Å. The spins form (110) layers 1.2 to 1.5 Å apart, three up and three down.", "This is the lowest state found from 17 collinear starts. The list's distances and energies, per Gd or Cu atom, are from rougher runs with fewer k-points, on the structure relaxed from parallel spins. With the full k-points, and relaxed only where that promised a gain, this state lies 1.0 meV per Gd or Cu atom below parallel spins. Relaxing this order promised next to no gain, so its structure is the one to which the parallel start relaxed. The list leaves out further states, from −0.5 up.", "The electrons with a U may settle in several states, and this is the lowest that a search found in this cell."]}}